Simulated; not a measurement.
{"formula": "BaSbO(BO3)", "space_group": "Pnma", "property": "point defect", "of": {"defect": "Sn on Sb's site"}, "method": {"name": "HSE06 supercell at one k-point, with the atoms held where r²SCAN left them after a search in PBEsol, and corrected for its size", "program": "VASP 6.6.1, with our DFT code for the band gap and the permittivities, and pydefect 0.10.1 for the correction"}, "notes": ["Charges from +1 to −1 were calculated, in a supercell of 56 atoms whose images lie 10.0 Å apart. There, at one mean-value k-point, away from Γ, VASP relaxed eight defect structures with PBEsol, and then, with r²SCAN, the best at each charge that the defect held. A relaxation stops, often at its first step in the second functional, once it is predicted to gain under 4 meV more in the first or 8 meV in the second, and that gain is counted. One that runs out of steps may have up to 50 meV left. The size correction (after Kumagai and Oba) uses a static permittivity of 7 to over 200 by axis.", "Only the nearest neighbours are listed, so longer bonds may be left out.", "The remaining notes are on the crystal's structure and ground state.", "The gap in r²SCAN is typically 20 to 30% too narrow, by our tests."], "caution": "Some of these results are doubtful; see the notes after them.", "structure": {"cell": {"a": 8.662, "b": 5.076, "c": 9.824}, "sites": [["Ba", "4c", 0.0063, 0.25, 0.1883], ["Sb", "4c", 0.1964, 0.25, 0.5523], ["B", "4c", 0.298, 0.25, 0.9511], ["O", "4c", 0.3036, 0.25, 0.0908], ["O", "4c", 0.4132, 0.25, 0.5802], ["O", "8d", 0.2061, 0.5101, 0.3856]], "relaxed_in": "r²SCAN", "starting_structure": "a guess, made by putting other elements into another crystal's structure, and relaxing or resizing it with learned potentials"}, "values": {"host_band_gap_eV": 4.83, "stable_charges": [1, -1], "transition_levels": [{"charges": "+1/-1", "above_valence_band_eV": 1.74, "below_conduction_band_eV": 3.1}]}, "ground_state": {"method": "r²SCAN", "program": "our DFT code", "energy_above_hull_meV_per_atom": 0, "magnetic_order": "none"}, "notes_on_the_results": {"notes": ["VASP then ran HSE06 on three of the defect's structures and on the perfect cell, with the atoms held. Those are the states that were stable in r²SCAN or might become so, and the hybrid hasn't tested any other charge. The valence-band top is the perfect cell's highest level, moved by r²SCAN's step from its k-point to the true top, and the gap of 4.8 eV is HSE06's by our DFT code. These values leave out spin–orbit coupling, which narrows the ground state's gap by 0.02 eV.", "As the Fermi level rises through the gap, the defect's charge goes from +1 to −1. (+1/−1) lies 1.74 eV above the valence-band top and 3.10 eV below the conduction-band bottom. It takes more than one electron at once (negative U), and there the charge 0 lies 0.12 eV higher.", "Counting from the valence-band top, the study from r²SCAN's energies, in the same gap, has (+1/−1) at 1.64 eV.", "At a charge of −1, it has 3 O at 1.99 to 2.25 Å, where Sb had 3 O at 1.90 to 2.10 Å. At a charge of +1, it has 5 O at 1.91 to 2.11 Å, where Sb had 3 O at 1.90 to 2.10 Å, and lies 0.4 Å off the site.", "HSE06 often makes so wide a gap too narrow, by a few tenths of an eV or, in the widest, by over 2 eV, so levels may lie further from one edge or both than is given, and one just inside the true gap may be missed."], "on_the_method": {"known_error": "Twenty donors' levels were 0.13 eV from measured ones on average, but the eight deeper than 0.1 eV were 0.3 off and the worst 1.2."}}, "run_times": {"this_property": ["Our DFT code, r²SCAN single point (28 atoms, 24 k-points): 21 s on 4 vCPUs (Intel Xeon).", "Our DFT code, HSE06 single point with band energies (28 atoms, 18 k-points, bands at 3 k-points): 99 s on 16 vCPUs (Intel Xeon).", "Our DFT code, r²SCAN single point with band energies (28 atoms, 54 k-points, bands at 4 k-points): 33 s on 4 vCPUs (Intel Xeon).", "Our DFT code, r²SCAN DFPT Γ-point phonons, permittivity and Born charges with their ground state (28 atoms, 24 k-points, further k-points of its own for the field's response): 96 s on 16 vCPUs (Intel Xeon).", "pydefect, finite-size charge corrections, 9 runs: 3 to 5 s each on 4 vCPUs, summing to 40 s.", "Its runs, timed or not, include those on the perfect crystal, and the semilocal search for the defect's structures."]}}